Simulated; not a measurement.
{"reaction": "TeMe(SH) → TeMe + SH", "what": "Loss of SH from methyl(sulfanyl)tellurium as a radical, in the gas", "ligands": {"Me": "methyl", "SH": "sulfanyl"}, "about": "Each species is calculated as one uncharged molecule in vacuum, in its lowest form found, whatever its form in a real solid, liquid or vapour. Molecules are chosen to fill series, and some have never been made.", "series": ["Loss of SH from MMe(SH) as a radical, in the gas", "Loss of X from TeMeX as a radical, in the gas", "Loss of SH from Te(SH)Z as a radical, in the gas"], "method": {"program": "Our DFT code, in Gaussian basis sets, with all electrons and scalar relativity (X2C).", "structures": "Shapes, conformers and spins were searched with the learned potential OrbMol-v2. The lowest few of each spin were then relaxed in PBE0-D3(BJ), which also gave the harmonic vibrations. That used x2c-TZVPPall on C and H, and the energies' basis on other atoms.", "energies": "Single points on those structures, each with a search for lower electronic states, in x2c-TZVPPall (quadruple zeta from K on) with added diffuse functions, and with no counterpoise correction. Open shells are unrestricted, and so is a singlet where that lowers it. Each species has the spin that is lowest in ωB97M-V, which is the main method. ωB97M(2) is a double hybrid.", "CCSD(T)": "On restricted Hartree–Fock orbitals, in x2c-TZVPPall, plus MP2's change on going to x2c-QZVPPall with added diffuse functions. Hf to Hg instead have cc-pwCVTZ-PP and cc-pwCVQZ-PP, with core potentials. The valence is correlated, with any shells just under it, and the rest is frozen. It isn't extrapolated to a complete basis.", "ωB97M-V in PySCF": "A repeat in a second code, PySCF, on the same structures, in def2-TZVPPD, which has core potentials beyond Kr and otherwise no relativity.", "thermal_terms": "An ideal gas at 1 bar, of rigid rotors with PBE0-D3(BJ)'s unscaled harmonic vibrations. The entropy of modes under about 100 cm⁻¹ is damped by Grimme's formula. Only one conformer counts, so entropies and free energies of floppy molecules are rough. All the methods share these terms, and the spin–orbit shift.", "charges_and_bond_orders": "Intrinsic charges and spin populations come from our DFT code's own form of intrinsic atomic orbitals, and bond orders are Wiberg–Mayer indices in similar orbitals.", "spin_orbit_coupling": "Its shift is that of self-consistent two-component PBE0, in a triple-zeta basis with spin–orbit core potentials on heavy atoms. A light degenerate radical has its first-order lowering instead, and a free F, Cl or Br atom has its hydride's shift plus that lowering (an atom's from our DFT code's built-in PBE atom)."}, "check_against_measurements": "This reaction counts as unchecked, as the check had too few cases like it. On 36 measured main-group bond enthalpies (nearly all to H, halogens or alkyls, and none of them to Ga or In), ωB97M-V is off by a mean of 10 kJ/mol (3.1%), and passes the marks that were set beforehand.", "check_of_the_search": "Of 139 random reactions that were searched again, with 2.5 times the effort and other random starts, 0 of 263 species and 2 of 32 saddles came out over 4 kJ/mol lower. The largest fall in a barrier was 41 kJ/mol (13%). The reaction enthalpies moved by a mean of 0.1 kJ/mol (0.04%). That leaves out 1 whose repeat hadn't ended.", "doubts": ["TeMe has a degenerate ground state, whose spin–orbit lowering (about 22 kJ/mol to first order) is treated only roughly, and may be missed in part or wholly. Every method shares that error."], "products_less_reactants": {"enthalpy_at_298_K_kJ_per_mol": {"ωB97M-V": 215.6, "PBE0-D3(BJ)": 223.0, "r²SCAN-D4": 216.4, "ωB97M(2)": 220.9, "CCSD(T)": 214.5, "ωB97M-V in PySCF": 214.4}, "agreement": "The 6 values agree on its sign. They span 9 kJ/mol, or 4% of ωB97M-V's.", "its_parts_kJ_per_mol": {"ωB97M-V electronic energy": 249.9, "spin–orbit shift": -24.9, "PBE0-D3(BJ) zero-point energy": -13.6, "heating to 298 K": 4.1}, "PBE0-D3(BJ)_entropy_at_298_K_J_per_mol_K": 130, "ωB97M-V_Gibbs_energy_at_1_bar_kJ_per_mol": {"298 K": 177, "500 K": 150, "700 K": 123}, "D3(BJ)_dispersion's_part_of_PBE0's_value_kJ_per_mol": 7.2}, "the_broken_bond_in_PBE0-D3(BJ)": {"ligand": "SH", "distances_Å": {"Te–S": 2.377}, "bond_order": 1.0, "relaxed_force_constant_N_per_m": 207, "ligand's_intrinsic_charge_e": -0.17, "ligand's_Bader_charge_e": -0.3, "electronic_energy_to_part_the_unrelaxed_fragments_kJ_per_mol": 257, "their_relaxation_afterwards_kJ_per_mol": {"the rest": 0, "the ligand": 0}}, "ceilings_on_the_rate": {"method": "A rough ceiling, as no path was searched: the equilibrium constant, times the rate at which the two products would rejoin if every collision of hard spheres 5 Å across did so, and at most kT/h. A barrier to rejoining, a change of spin or the need to line up makes the real rate lower, perhaps by powers of ten. It's the forward rate alone, in the high-pressure limit, so a small molecule at a reactor's pressure can be far slower, and a surface far faster. The rates aren't checked against measurements, and an error of 10 kJ/mol changes one 8-fold at 300 °C. The methods share their entropies, whose error can be tenfold too, and isn't in the spread.", "200 °C": {"log10_of_the_rate_per_s": {"ωB97M-V": -7.1, "PBE0-D3(BJ)": -7.9, "r²SCAN-D4": -7.2, "ωB97M(2)": -7.7, "CCSD(T)": -7.0}, "spread_across_methods_in_powers_of_ten": 0.9, "in_ωB97M-V": {"set_by": "the products' parting", "ΔH_kJ_per_mol": 216, "log10_of_the_prefactor_of_exp(−ΔH/RT)_per_s": 16.7}}, "300 °C": {"log10_of_the_rate_per_s": {"ωB97M-V": -2.9, "PBE0-D3(BJ)": -3.6, "r²SCAN-D4": -3.0, "ωB97M(2)": -3.4, "CCSD(T)": -2.8}, "spread_across_methods_in_powers_of_ten": 0.8, "in_ωB97M-V": {"set_by": "the products' parting", "ΔH_kJ_per_mol": 215, "log10_of_the_prefactor_of_exp(−ΔH/RT)_per_s": 16.7}}, "400 °C": {"log10_of_the_rate_per_s": {"ωB97M-V": 0.0, "PBE0-D3(BJ)": -0.6, "r²SCAN-D4": -0.1, "ωB97M(2)": -0.5, "CCSD(T)": 0.0}, "spread_across_methods_in_powers_of_ten": 0.7, "in_ωB97M-V": {"set_by": "the products' parting", "ΔH_kJ_per_mol": 215, "log10_of_the_prefactor_of_exp(−ΔH/RT)_per_s": 16.6}}}, "species": [{"species": "TeMe(SH)", "name": "methyl(sulfanyl)tellurium", "formula": "CH4STe", "spin": "singlet", "starts_relaxed": {"by the learned potential": 32, "by DFT, until clearly higher": 3}, "in_PBE0-D3(BJ)": {"bonds_to_the_centre": [{"ligand": "Me", "count": 1, "distances_Å": {"Te–C": 2.138}, "bond_order": 0.98, "relaxed_force_constant_N_per_m": 215, "ligand's_intrinsic_charge_e": -0.13}, {"ligand": "SH", "count": 1, "distances_Å": {"Te–S": 2.377}, "bond_order": 1.0, "relaxed_force_constant_N_per_m": 207, "ligand's_intrinsic_charge_e": -0.17}], "angles_degrees": {"C–Te–S": [98]}, "centre's_charge_e": {"intrinsic": 0.3, "Bader": 0.5}, "dipole_moment_D": 1.69, "highest_filled_level_eV": -6.25, "orbital_gap_eV": 4.76, "zero_point_energy_kJ_per_mol": 120.8, "entropy_at_298_K_J_per_mol_K": 328, "strongest_harmonic_infrared_bands_[cm⁻¹,km/mol]": [[296, 12], [370, 7], [834, 8], [1459, 8], [3072, 7]], "atoms_Å": "Te 0.000 0.000 0.000; C -0.744 -0.670 -1.889; H -1.579 -0.042 -2.185; H 0.073 -0.566 -2.603; H -1.045 -1.711 -1.816; S -2.041 -0.148 1.209; H -1.916 -1.423 1.617"}}, {"species": "TeMe", "name": "methyltellurium", "formula": "CH3Te", "spin": "doublet", "⟨S²⟩_in_ωB97M-V": 0.753, "starts_relaxed": {"by the learned potential": 16, "by DFT, until clearly higher": 3}, "in_PBE0-D3(BJ)": {"bonds_to_the_centre": [{"ligand": "Me", "count": 1, "distances_Å": {"Te–C": 2.135}, "bond_order": 1.03, "relaxed_force_constant_N_per_m": 219, "ligand's_intrinsic_charge_e": -0.12}], "centre's_charge_e": {"intrinsic": 0.12, "Bader": 0.19}, "centre's_intrinsic_spin_population": 1.0, "dipole_moment_D": 1.29, "highest_filled_level_eV": -5.91, "orbital_gap_eV": 2.19, "zero_point_energy_kJ_per_mol": 91.1, "entropy_at_298_K_J_per_mol_K": 263, "strongest_harmonic_infrared_bands_[cm⁻¹,km/mol]": [[441, 16], [544, 4], [1250, 7], [1456, 10], [3070, 5]], "atoms_Å": "Te 0.000 0.000 0.000; C -0.967 1.304 1.387; H -1.546 2.053 0.854; H -0.231 1.764 2.041; H -1.639 0.683 1.980"}}, {"species": "SH", "name": "sulfanyl radical", "formula": "HS", "smiles": "[SH]", "spin": "doublet", "⟨S²⟩_in_ωB97M-V": 0.753}], "run_times": ["search over shapes, conformers and spins, with the learned potential OrbMol-v2, 3 runs (2 to 7 atoms): 11 to 40 s each on 4 vCPUs (AMD EPYC).", "PBE0-D3(BJ) relaxations and vibrations, in our DFT code, 3 runs (2 to 7 atoms): 5 to 175 s each on 4 vCPUs (AMD EPYC).", "single points in four functionals, with PBE0's charges and bond orders, in our DFT code, 3 runs (2 to 7 atoms): 8 to 82 s each on 4 vCPUs (AMD EPYC).", "PBE0 single points without and with spin–orbit coupling, in our DFT code, 3 runs (2 to 7 atoms): 4 to 15 s each on 4 vCPUs (AMD EPYC).", "CCSD(T) in a triple-zeta basis, and MP2 in a quadruple-zeta one, in our DFT code, 2 runs (5 to 7 atoms): 24 to 40 s each on 8 vCPUs (AMD EPYC).", "CCSD(T) in a triple-zeta basis, and MP2 in a quadruple-zeta one, in our DFT code (2 atoms): 4 s on 4 vCPUs (AMD EPYC).", "PBE0-D3(BJ) single points of the two unrelaxed fragments, in our DFT code (5 atoms): 11 s on 4 vCPUs (AMD EPYC)."]}